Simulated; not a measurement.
{"formula": "Sc3AgAl3Ge2", "space_group": "P-62m", "property": "relaxed structure and formation energy", "method": {"name": "r²SCAN", "program": "dft", "known_error": "On alloys and other crystals with few anions or none in our tests, it missed measured formation enthalpies by 0.05 eV per atom and volumes by 1.5% on average. Its competing phases and elements may have used any of our builds. Put on one zero, their energies agreed within 0.13 meV per atom in nine of ten, but about one magnetic run in fifty ended in another state."}, "notes": ["A learned potential took the relaxation's first steps, and DFT finished it. No distortion of lower symmetry was looked for, except any that an order of spins or orbitals brings, so the crystal may be unstable against one.", "The hull is built from a list of measured and predicted phases of these elements, in the same method. Most of those were relaxed by a learned potential and then loosely by DFT, which in a few left the potential's cell as it was.", "In our tests the cohesive energies of 22 transition metals missed by 0.4 eV per atom on average, and a compound carries its elements' errors in proportion.", "The states at the Fermi level are averaged over about 0.1 eV.", "The formation energy is relative to hcp Sc (ferromagnetic in r²SCAN, unlike the real metal; the moments lower that metal by about 40 meV per Sc atom), fcc Ag, fcc Al and diamond Ge.", "Our list of phases has no other structure of this formula, so none was compared."], "values": {"formation_energy_eV_per_atom": -0.604, "energy_above_hull_meV_per_atom": 9, "cohesive_energy_eV_per_atom": 4.33, "band_gap_eV": 0.0, "states_at_fermi_level_per_eV_per_atom": 0.48, "unenhanced_sommerfeld_coefficient_mJ_per_K2_per_mol_of_atoms": 1.14, "density_g_per_cm3": 4.82, "volume_Å3_per_atom": 17.95, "magnetic_order": "none", "dimensions_of_bonding": 3, "is_polar": false, "nearest_neighbours_Å": {"Al–Ge": 2.61, "Ag–Al": 2.63, "Sc–Ag": 2.82}, "neighbours": {"Sc": "1 Ag at 2.82 Å, 4 Ge at 2.88 Å, 6 Al (2 at 3.07 and 4 at 3.19 Å) and 4 Sc at 3.52 Å", "Ag": "6 Al at 2.63 Å and 3 Sc at 2.82 Å", "Al": "2 Ge at 2.61 Å, 2 Ag at 2.63 Å, 2 Al at 2.87 Å and 6 Sc (2 at 3.07 and 4 at 3.19 Å)", "Ge": "3 Al at 2.61 Å and 6 Sc at 2.88 Å"}, "shortest_distances_of_other_pairs_Å": {"Ge–Ge": 3.91}, "lowest_mixture_of_other_formulas": [{"formula": "ScAl3", "space_group": "Pm-3m", "share_of_atoms": 0.397, "formation_energy_eV_per_atom": -0.481, "structure_is_from": "the Materials Project"}, {"formula": "ScGe", "space_group": "Cmcm", "share_of_atoms": 0.381, "formation_energy_eV_per_atom": -0.895, "structure_is_from": "the Materials Project"}, {"formula": "Ag4Al", "space_group": "P2_13", "share_of_atoms": 0.139, "formation_energy_eV_per_atom": -0.062, "structure_is_by_analogy": true}, {"formula": "Sc11Al2Ge8", "space_group": "I4/mmm", "share_of_atoms": 0.083, "formation_energy_eV_per_atom": -0.882, "structure_is_from": "the Materials Project"}], "energy_above_that_mixture_meV_per_atom": 9}, "structure": {"cell": {"a": 6.764, "c": 4.078}, "sites": [["Sc", "3f", 0.4168, 0, 0], ["Ag", "1a", 0, 0, 0], ["Al", "3g", 0.7553, 0, 0.5], ["Ge", "2d", "1/3", "2/3", 0.5]], "relaxed_in": "r²SCAN", "before_relaxation": {"source": "a calculated one from the Alexandria database", "space_group": "P-62m", "cell": {"a": 6.815, "c": 4.086}, "sites": [["Sc", "3f", 0.4171, 0, 0], ["Ag", "1a", 0, 0, 0], ["Al", "3g", 0.7544, 0, 0.5], ["Ge", "2d", "1/3", "2/3", 0.5]]}}, "notes_on_the_results": {"notes": ["The relaxed crystal is itself among the listed phases, one from Alexandria.", "No lower state came from starting with parallel or opposed spins."]}, "run_times": {"relaxation_and_ground_state": ["The learned potential PET-MAD, first guess at the structure, which DFT may not use (9 atoms): 12 s on 4 vCPUs (Intel Xeon).", "r²SCAN single point, 11 runs: from 7 s (9 atoms, 243 k-points, light settings) to 39 s (9 atoms, 243 k-points, spin-polarised, light settings) on 4 vCPUs, summing to 3.7 min.", "r²SCAN single point, 3 runs (18 atoms, spin-polarised, light settings): from 14 s (162 k-points) to 35 s (180 k-points) on 16 vCPUs, summing to 66 s.", "r²SCAN relaxation (9 atoms, 324 k-points, 5 steps): 26 s on 4 vCPUs (Intel Xeon).", "r²SCAN relaxation (9 atoms, 768 k-points, 4 steps): 18 s on 16 vCPUs (Intel Xeon).", "r²SCAN single point with band energies (9 atoms, 360 k-points, bands at 134 k-points): 13 s on 16 vCPUs (Intel Xeon).", "Together these used 43 vCPU-minutes."]}}